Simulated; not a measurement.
{"formula": "Hf2Ni2Sn", "space_group": "Cmmm", "property": "orbital make-up of the electronic states", "method": {"name": "r²SCAN, with Löwdin's projections of the states", "program": "our DFT code", "known_error": "In our tests on 61 crystals, our DFT code and VASP agreed within 0.05 eV on a centre and 1 point on a share nine times in ten, but another choice of orbitals often changes a share by 10 to 60% of itself, and typically moves a centre by 0.1 eV, or by 0.3 for an early metal's d and 0.7 for a metal's p."}, "notes": ["Our DFT code projects the states on free atoms' orbitals, made orthogonal by Löwdin's method, and our own script averages over energy, so counts and shares are approximate.", "A shell's centre is the mean energy of the middle 80% of its filled states, over all its element's atoms, and its marks are the means around their 10% and 90% points. Its count includes its share of the bonds, so a formally empty shell has one too.", "Energies are from the Fermi level, and states are counted down to −12 eV, or −17 for Hf 5d, Sn 5s and Sn 5p. A shell may have gaps between its marks, so its centre is a mean and needn't be a level. Weight in a distant band can pull a mark far out, and the centre too.", "Densities of states are of both spins, and are converged to about 5%, except beside narrow peaks and in dips. Those at the Fermi level are averaged over about 0.1 eV, so beside a steep edge they take in its tail.", "The rest of the states lies in shells that aren't named, such as most elements' outer s, or in no orbital, as between the atoms. Most metals' empty p shells aren't projected on, so their neighbours' counts and shares take in part of that weight.", "These states are calculated without spin–orbit coupling, which would split Hf 5d and Sn 5p."], "values": {"filled_shells": {"Hf 5d": {"electrons_per_atom": 3.1, "centre_eV": -2.62, "lower_mark_eV": -5.4, "upper_mark_eV": -0.4}, "Ni 3d": {"electrons_per_atom": 8.8, "centre_eV": -2.47, "lower_mark_eV": -3.7, "upper_mark_eV": -1.2}, "Sn 5s": {"electrons_per_atom": 1.4, "centre_eV": -8.05, "lower_mark_eV": -9.9, "upper_mark_eV": -3.5}, "Sn 5p": {"electrons_per_atom": 3.0, "centre_eV": -3.27, "lower_mark_eV": -6.4, "upper_mark_eV": -0.8}}, "states_at_the_fermi_level_per_eV_per_atom": 0.49, "mean_states_per_eV_per_atom_in_ranges_from_the_fermi_level": {"−1.5 to 0 eV": 0.78, "−0.3 to 0 eV": 0.55, "0 to 0.3 eV": 0.51, "0 to 1.5 eV": 0.6}, "shares_at_the_fermi_level_percent": {"Hf 5d": 52, "Ni 3d": 24, "Sn 5p": 10, "Sn 5s": 2, "the rest": 12}, "states_at_the_fermi_level_per_eV_per_atom_of_its_element": {"Hf 5d": 0.64, "Ni 3d": 0.3, "Sn 5s": 0.038, "Sn 5p": 0.24}}, "structure": {"cell": {"a": 4.008, "b": 13.063, "c": 3.281}, "sites": [["Hf", "4i", 0, 0.144, 0], ["Ni", "4j", 0, 0.304, 0.5], ["Sn", "2c", 0.5, 0, 0.5]], "relaxed_in": "r²SCAN", "starting_structure": "a calculated one from the Alexandria database"}, "ground_state": {"method": "r²SCAN", "program": "our DFT code", "energy_above_hull_meV_per_atom": 75, "magnetic_order": "none"}, "notes_on_the_results": {"notes": ["Within 1.5 eV of the Fermi level the density of states, per eV and atom and averaged over about 0.1 eV, is highest (1.26) at the lower end of that range. Within 1.5 eV of the Fermi level it is lowest (0.46) at +1.25 eV.", "The remaining notes are on the crystal's structure and ground state.", "Another structure of this formula, one from the Materials Project in space group P4_2/mnm, lies 45 meV per atom below the crystal."]}, "run_times": {"this_property": ["Our DFT code, r²SCAN single point with density of states (5 atoms, 891 k-points, 5,780-point k-mesh for the density of states): 42 s on 16 vCPUs (Intel Xeon)."]}}